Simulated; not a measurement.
{"formula": "YNbGa", "space_group": "P4/nmm", "property": "Bader charges", "method": {"name": "r²SCAN, with Bader's analysis of the density", "program": "our DFT code", "known_error": "In our tests on over 100 crystals, our DFT code's and VASP's mean charges of an element differed by 0.01 e in the median, and by about 0.3 e at most, in perchlorates, where our DFT code's match a calculation with all the electrons."}, "notes": ["A Bader charge is not an oxidation state: in a salt it's usually smaller, and in an alloy it also counts how the atoms share the space.", "Our own script averages the atoms' charges, and gives any maximum of the density on a bond between two like atoms of a non-metal or metalloid to those atoms.", "Electrons between the atoms, as in an electride, count as an atom's unless the density has a maximum there."], "structure": {"origin_choice": 2, "cell": {"a": 4.045, "c": 8.015}, "sites": [["Y", "2c", 0.25, 0.25, 0.3394], ["Nb", "2a", 0.75, 0.25, 0], ["Ga", "2c", 0.25, 0.25, 0.7534]], "relaxed_in": "r²SCAN", "starting_structure": "a calculated one from the Alexandria database"}, "values": {"mean_charges_e": {"Y": 1.58, "Nb": 0.17, "Ga": -1.75}, "mean_basin_volumes_Å3": {"Y": 17.4, "Nb": 19.6, "Ga": 28.5}}, "ground_state": {"method": "r²SCAN", "program": "our DFT code", "energy_above_hull_meV_per_atom": 33, "magnetic_order": "none"}, "run_times": {"this_property": ["Our DFT code, r²SCAN single point with Bader charges (6 atoms, 648 k-points): 19 s on 4 vCPUs (AMD EPYC)."]}}